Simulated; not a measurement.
{"material": "amorphous Hf₆₈Sr₃₂ oxide", "family": "amorphous high-κ oxides", "design": {"base": "Hf", "second": "Sr", "second_percent": 32, "third": null, "third_percent": 0, "fourth": null, "fourth_percent": 0, "nitrogen": 0}, "nominal_atomic_percent": {"Hf": 25.37, "O": 62.69, "Sr": 11.94}, "method": "One cell of this glass, which learned potentials quenched from the melt and DFT then relaxed. One cell's values scatter about the glass's. Springs kept the hot anions from pairing. So fast a quench leaves more disorder than a real glass has, and the composition may really crystallise or unmix. VASP then calculated the cells in r²SCAN+rVV10 at one k-point, without spin. A cell counts as relaxed if no force is over 0.15 eV/Å. A learned potential proposes how the ions follow a strain or a field, and directions in which it slides are pinned. That can leave one cell's modulus a fifth too high. The moduli are Voigt's averages, an upper bound. Neighbours are counted within 1.32 times the cation's usual distance to its three nearest anions, and their means are over the cations. The mean bond length averages each kind of bond's median. The formation energy is from the elements' crystals and molecules, whose runs had their own cutoff and k-meshes, with no correction. The electrons' responses are plain r²SCAN's. The spectrum is of independent electrons on a finer mesh, with the empty bands raised by HSE06's shift. Tauc's line is fitted where α is 30,000 to 200,000 per cm, and no gap is given where it ends well below the cells' lowest transitions. The index is at 633 nm, from ε∞ in a finite field, with that spectrum's dispersion.", "check_against_measurements": {"summary": "Against measurements on dense films and bulk glasses of oxides and oxynitrides, this method's mean error, and its root-mean-square error in a change, were: density 1% low and 5% (45 cases); Young's modulus 18% low and 21% (29 cases); index 1% high and 3% (34 cases); dielectric constant κ 3% low and 37% (76 cases); Tauc gap 13% low and 23% (31 cases, and 1 with no value). Over amorphous materials of all sorts, they were 1% high and 2% for 50 bond lengths, and 1% high and 13% for 53 coordination numbers. No formation energy or thermal conductivity was compared.", "properties": {"density": {"bar": "met", "least_change_taken_as_resolved": "12%"}, "Young's modulus": {"bar": "missed, with an error in a change of 21% (23% among films), against a bar of 11% and 64% for predicting no change", "least_change_taken_as_resolved": "26%"}, "refractive index": {"bar": "missed, with an error in a change of 4.1% among films, against a bar of 3.5% and 19% for predicting no change", "least_change_taken_as_resolved": "7%"}, "dielectric constant κ": {"bar": "missed, with an error in a change of 37% (45% among films), against a bar of 15% and 90% for predicting no change", "least_change_taken_as_resolved": "57%"}, "Tauc gap": {"bar": "missed, with an error in a change of 23%, against a bar of 9% and 39% for predicting no change", "least_change_taken_as_resolved": "26%"}, "mean bond length": {"bar": "missed, with an error in a change of 2.7% among films, against a bar of 2% and 22% for predicting no change", "least_change_taken_as_resolved": "4%"}, "mean coordination number": {"bar": "missed, with an error in a change of 13% (15% among films), against a bar of 10% and 69% for predicting no change", "least_change_taken_as_resolved": "17%"}}}, "atoms_in_the_cell": {"Hf": 25, "O": 62, "Sr": 12}, "density_g_per_cm3": 7.945, "youngs_modulus_gpa": 104.901, "mean_coordination": 6.351, "mean_bond_length_angstrom": 2.263, "formation_energy_ev_per_atom": -3.647, "static_dielectric_constant": 16.589, "refractive_index": 1.991, "tauc_gap_ev": 5.556, "bulk_modulus_gpa": 94.533, "shear_modulus_gpa": 39.885, "electronic_dielectric_constant": 3.855, "hse06_gap_between_levels_at_gamma_ev": 5.238, "failures": [], "structure_from_the_learned_potential": {"cubic_cell_side_angstrom": 11.127, "positions_angstrom": {"Hf": [[5.063, 7.307, 2.018], [9.596, 3.325, 0.61], [6.361, 4.177, 8.012], [0.25, 10.534, 4.759], [3.707, 2.439, 10.47], [9.072, 1.966, 8.944], [1.554, 7.926, 8.413], [11.099, 6.367, 0.959], [7.987, 1.562, 5.614], [7.289, 9.573, 0.053], [5.465, 7.829, 8.181], [1.059, 3.9, 9.765], [3.251, 6.156, 10.77], [10.292, 9.162, 10.816], [6.649, 1.957, 11.011], [1.069, 1.04, 1.178], [4.215, 2.675, 5.848], [0.902, 0.225, 8.865], [3.029, 10.244, 6.524], [0.017, 6.981, 4.967], [9.051, 4.715, 3.888], [6.902, 6.613, 5.34], [5.716, 0.61, 8.001], [6.385, 9.765, 5.518], [3.614, 7.767, 4.787]], "O": [[9.077, 6.549, 5.06], [1.995, 9.452, 4.719], [0.383, 11.003, 2.825], [4.973, 5.655, 0.737], [10.632, 4.834, 10.769], [2.029, 1.836, 9.237], [7.393, 4.991, 6.434], [9.441, 7.324, 0.246], [5.969, 8.855, 9.839], [4.451, 6.154, 3.589], [0.568, 4.021, 7.905], [10.707, 2.47, 10.087], [2.777, 8.198, 6.774], [3.642, 7.459, 9.127], [3.13, 4.278, 9.807], [2.43, 3.402, 5.455], [1.468, 6.168, 9.419], [4.619, 4.264, 6.998], [10.664, 2.306, 1.908], [0.049, 9.175, 8.895], [9.716, 4.968, 2.04], [0.007, 7.162, 2.87], [4.468, 9.964, 5.087], [8.681, 1.574, 0.025], [7.207, 8.155, 6.808], [9.065, 9.825, 1.211], [2.019, 6.535, 4.743], [4.921, 2.302, 0.972], [6.269, 2.254, 6.786], [0.808, 8.101, 0.231], [4.726, 2.426, 4.01], [5.103, 9.837, 7.486], [7.408, 11.022, 6.821], [2.042, 2.706, 0.604], [5.578, 3.166, 9.643], [6.48, 0.078, 0.854], [7.284, 1.039, 9.21], [10.877, 4.807, 4.839], [10.304, 8.925, 4.984], [0.291, 7.066, 7.009], [9.797, 0.698, 5.038], [10.236, 0.539, 8.135], [0.396, 10.962, 10.835], [2.774, 0.029, 1.317], [7.01, 0.156, 4.278], [3.934, 0.978, 6.877], [5.007, 7.078, 6.139], [6.796, 8.007, 1.242], [8.226, 2.907, 4.078], [8.632, 9.451, 9.72], [1.885, 5.608, 1.037], [7.522, 3.578, 0.924], [3.635, 7.851, 0.721], [6.737, 8.332, 4.173], [9.061, 2.629, 6.974], [7.288, 5.696, 3.497], [4.683, 0.771, 9.736], [6.234, 6.063, 8.783], [8.206, 3.879, 9.189], [4.077, 8.697, 3.041], [2.408, 10.011, 8.549], [1.221, 0.163, 6.474]], "Sr": [[3.791, 9.828, 10.52], [7.368, 5.846, 10.929], [2.512, 5.317, 7.017], [8.873, 0.698, 2.535], [4.796, 0.318, 2.772], [8.717, 7.996, 2.813], [2.163, 4.594, 3.296], [9.625, 5.223, 7.515], [5.761, 4.004, 2.587], [1.869, 8.98, 2.202], [0.26, 2.511, 6.078], [9.255, 9.454, 7.409]]}}, "structure_relaxed_by_dft": {"cubic_cell_side_angstrom": 11.079, "positions_angstrom": {"Hf": [[5.18, 7.287, 2.126], [9.595, 3.338, 0.664], [6.3, 4.158, 7.952], [0.254, 10.486, 4.717], [3.706, 2.425, 10.498], [9.066, 1.996, 8.948], [1.552, 7.871, 8.426], [0.006, 6.386, 0.925], [7.905, 1.565, 5.592], [7.291, 9.604, 0.01], [5.452, 7.79, 8.132], [1.086, 3.922, 9.765], [3.307, 6.157, 10.793], [10.267, 9.139, 10.705], [6.641, 1.975, 10.976], [1.047, 1.064, 1.118], [4.161, 2.624, 5.849], [0.92, 0.2, 8.795], [3.022, 10.176, 6.499], [11.076, 6.971, 4.925], [8.971, 4.714, 3.869], [6.677, 6.556, 5.172], [5.693, 0.581, 7.996], [6.315, 9.717, 5.458], [3.515, 7.657, 4.809]], "O": [[9.011, 6.534, 4.98], [1.926, 9.309, 4.694], [0.433, 10.993, 2.796], [5.004, 5.639, 0.852], [10.576, 4.847, 10.728], [2.04, 1.793, 9.321], [7.257, 4.962, 6.284], [9.423, 7.324, 0.246], [5.975, 8.925, 9.728], [4.816, 6.171, 3.851], [0.524, 3.937, 7.906], [10.705, 2.459, 10.149], [2.704, 8.128, 6.749], [3.643, 7.44, 9.126], [3.163, 4.265, 9.853], [2.359, 3.263, 5.336], [1.488, 6.074, 9.373], [4.522, 4.229, 6.997], [10.683, 2.341, 1.997], [0.045, 9.172, 8.77], [9.859, 4.939, 2.096], [0.027, 7.219, 2.822], [4.405, 10.006, 5.012], [8.679, 1.584, 0.048], [7.129, 8.102, 6.67], [9.077, 9.825, 1.152], [1.993, 6.375, 4.635], [4.935, 2.313, 1.026], [6.211, 2.239, 6.794], [0.894, 8.064, 0.063], [4.842, 2.312, 4.083], [5.046, 9.778, 7.405], [7.335, 10.969, 6.782], [2.034, 2.776, 0.701], [5.558, 3.164, 9.613], [6.507, 0.123, 0.901], [7.294, 1.038, 9.183], [10.782, 4.766, 4.86], [10.217, 8.897, 4.932], [0.282, 7.005, 6.967], [9.732, 0.675, 5.033], [10.217, 0.606, 8.072], [0.392, 10.893, 10.759], [2.774, 0.083, 1.249], [7.013, 0.119, 4.236], [3.881, 0.968, 6.94], [4.911, 7.062, 6.205], [6.791, 8.049, 1.187], [8.131, 2.9, 4.04], [8.625, 9.423, 9.612], [1.903, 5.623, 1.069], [7.538, 3.595, 0.958], [3.747, 7.836, 0.762], [6.604, 8.309, 4.036], [8.969, 2.639, 6.941], [7.327, 5.753, 3.275], [4.74, 0.774, 9.77], [6.244, 6.043, 8.748], [8.164, 3.88, 9.135], [3.985, 8.554, 3.085], [2.429, 9.945, 8.525], [1.221, 0.141, 6.439]], "Sr": [[3.794, 9.777, 10.485], [7.359, 5.826, 10.901], [2.383, 5.237, 6.902], [8.826, 0.7, 2.537], [4.793, 0.312, 2.75], [8.695, 8.02, 2.796], [1.625, 4.275, 3.158], [9.532, 5.21, 7.415], [5.735, 3.964, 2.644], [1.876, 8.953, 2.138], [0.19, 2.444, 6.088], [9.193, 9.434, 7.298]]}}, "run_times": ["melt and quench on the learned potential PET-MAD-S 1.6 (with VASP's single points, to correct its pressure), 6 runs (99 to 102 atoms): 5,325 to 9,504 s each on 4 vCPUs (AMD EPYC).", "r²SCAN+rVV10 relaxation in VASP, 6 runs (99 to 102 atoms): 486 to 2,251 s each on 16 vCPUs (AMD EPYC).", "r²SCAN response to a field in VASP, 4 runs (99 to 102 atoms): 961 to 2,230 s each on 16 vCPUs (AMD EPYC, Intel Xeon).", "r²SCAN+rVV10 force constants in VASP, 4 runs (99 to 102 atoms): 626 to 901 s each on 16 vCPUs (AMD EPYC, Intel Xeon).", "r²SCAN+rVV10 elastic constants in VASP, 6 runs (99 to 102 atoms): 941 to 2,155 s each on 16 vCPUs (AMD EPYC, Intel Xeon).", "HSE06 levels in VASP, 4 runs (99 to 102 atoms): 264 to 425 s each on 16 vCPUs (AMD EPYC, Intel Xeon).", "r²SCAN optical spectrum in VASP, 4 runs (99 to 102 atoms): 766 to 1,046 s each on 16 vCPUs (AMD EPYC)."]}